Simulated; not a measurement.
{"formula": "CsK2CrCl8", "space_group": "P2/m", "property": "band gap", "method": {"name": "HSE06, without phonons or spin–orbit coupling", "program": "dft", "known_error": "In our tests HSE06 left no gap in two magnets that are measured to have one of about 1 eV or more."}, "notes": ["The calculation keeps the crystal's symmetry, so it could miss a gap that needs orbitals or charges to order, or atoms to pair.", "The remaining notes are on the crystal's structure and ground state.", "r²SCAN+U+rVV10 can choose the wrong magnetic order, or give one to a crystal that really has none."], "caution": "The crystal's structure or ground state is in some doubt; see the notes after the results.", "values": {"band_gap_eV": 0.0, "sizes_of_the_largest_moments_within_atomic_spheres_μB": {"Cr": 2.52}}, "structure": {"cell": {"a": 5.377, "b": 6.735, "c": 9.016, "beta": 106.52}, "sites": [["Cs", "1a", 0, 0, 0], ["K", "2n", 0.3477, 0.5, 0.6781], ["Cr", "1c", 0, 0, 0.5], ["Cl", "2m", 0.3585, 0, 0.7212], ["Cl", "2n", 0.2433, 0.5, 0.0007], ["Cl", "4o", 0.1746, 0.2446, 0.3776]], "relaxed_in": "r²SCAN+U+rVV10 (U = 1 eV on Cr)", "starting_structure": "a calculated one from the Alexandria database"}, "ground_state": {"method": "r²SCAN+U+rVV10", "program": "dft", "energy_above_hull_meV_per_atom": 79, "band_gap_eV": 0.0, "magnetic_order": "ferromagnetic"}, "notes_on_the_results": {"notes": ["Neither spin has a gap at the Fermi level in HSE06.", "The remaining notes are on the crystal's structure and ground state.", "The crystal comes out as a metal with its U, which suits insulators: a U favours moments, and an order of charges or orbitals that would open a gap can be missed."]}, "run_times": {"this_property": ["HSE06 single point with band energies (12 atoms, 48 k-points, bands at 13 k-points, spin-polarised): 3.2 min on 16 vCPUs (Intel Xeon).", "HSE06 single point with band energies (12 atoms, 48 k-points, bands at 13 k-points, spin-polarised): 2.0 min on 32 vCPUs (Intel Xeon).", "PBEsol+U single point, 6 runs (12 atoms, 12 k-points, spin-polarised): 10 to 15 s each on 4 vCPUs (Intel Xeon), summing to 76 s.", "PBEsol+U search for the lowest filling of the orbitals (12 atoms, 12 k-points, spin-polarised, light settings): 13 s on 4 vCPUs (Intel Xeon).", "Together these used 2.0 vCPU-hours."]}}